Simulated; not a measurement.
{"formula": "Y3CoNi8", "space_group": "R-3m", "property": "relaxed structure and formation energy", "method": {"name": "r²SCAN", "program": "dft", "known_error": "On magnetic metals in our tests, it missed measured formation enthalpies by 0.08 eV per atom and volumes by 2% on average. Its competing phases and elements may have used any of our builds. Put on one zero, their energies agreed within 0.13 meV per atom in nine of ten, but about one magnetic run in fifty ended in another state."}, "notes": ["A learned potential took the relaxation's first steps, and DFT finished it. No distortion of lower symmetry was looked for, except any that an order of spins or orbitals brings, so the crystal may be unstable against one.", "The hull is built from a list of measured and predicted phases of these elements, in the same method. Most of those were relaxed by a learned potential and then loosely by DFT, which in a few left the potential's cell as it was.", "In our tests the cohesive energies of 22 transition metals missed by 0.4 eV per atom on average, and a compound carries its elements' errors in proportion.", "The states at the Fermi level are averaged over about 0.1 eV.", "A label such as Y1 counts that element's sites, in the structure's order.", "The formation energy is relative to hcp Y (ferromagnetic in r²SCAN, unlike the real metal; the moments lower that metal by about 40 meV per Y atom), ferromagnetic fcc Co (lower in r²SCAN than its usual form) and ferromagnetic fcc Ni.", "Our list of phases has no other structure of this formula, so none was compared.", "r²SCAN puts the magnetic metals Cr, Fe and Co too low in energy beside many of their compounds, so one that has been made can seem unstable, most of all where that element is among its competing phases. In our tests, the formation energies of CoSb, Co₂P, Zr₂Co, HfCo₂, FeGe, FeSi and Cr₃Si lay about 0.1 to 0.2 eV per atom above measured ones, but those of Pt's alloys with Cr or Fe (CrPt₃, FePt, FePt₃ and Fe₃Pt) lay about as far below.", "r²SCAN can give a metal moments that are too large, or that the real one lacks, and can choose the wrong order."], "caution": "Some of these results are doubtful; see the notes after them.", "structure": {"cell": {"a": 4.919, "c": 24.32}, "sites": [["Y", "3a", 0, 0, 0], ["Y", "6c", 0, 0, 0.1388], ["Co", "3b", 0, 0, 0.5], ["Ni", "6c", 0, 0, 0.333], ["Ni", "18h", 0.1664, 0.8336, 0.4146]], "relaxed_in": "r²SCAN", "before_relaxation": {"source": "a calculated one from the Open Quantum Materials Database", "space_group": "R-3m", "cell": {"a": 4.936, "c": 24.348}, "sites": [["Y", "3a", 0, 0, 0], ["Y", "6c", 0, 0, 0.1398], ["Co", "3b", 0, 0, 0.5], ["Ni", "6c", 0, 0, 0.3329], ["Ni", "18h", 0.1663, 0.8337, 0.4156]]}}, "values": {"formation_energy_eV_per_atom": -0.296, "energy_above_hull_meV_per_atom": 31, "cohesive_energy_eV_per_atom": 4.82, "band_gap_eV": 0.0, "states_at_fermi_level_per_eV_per_atom": 0.93, "unenhanced_sommerfeld_coefficient_mJ_per_K2_per_mol_of_atoms": 2.18, "density_g_per_cm3": 7.77, "volume_Å3_per_atom": 14.16, "magnetic_order": "ferromagnetic", "kind_of_order_is_decided_in_this_method": false, "net_moment_μB_per_formula_unit": 2.71, "dimensions_of_bonding": 3, "is_polar": false, "nearest_neighbours_Å": {"Ni–Ni": 2.43, "Co–Ni": 2.51, "Y–Ni": 2.83}, "neighbours": {"Y1": "18 Ni (6 at 2.84 and 12 at 3.16 Å) and 2 Y at 3.38 Å", "Y2": "9 Ni (6 at 2.83 and 3 at 3.10 Å), 3 Co at 2.92 Å and 4 Y (3 at 3.15 and 1 at 3.38 Å)", "Co": "6 Ni at 2.51 Å and 6 Y at 2.92 Å [icosahedron]", "Ni1": "9 Ni (3 at 2.43, 3 at 2.44 and 3 at 2.84 Å) and 3 Y at 2.84 Å", "Ni2": "6 Ni (1 at 2.43, 1 at 2.44 and 4 at 2.46 Å), 1 Co at 2.51 Å and 5 Y (2 at 2.83, 1 at 3.10 and 2 at 3.16 Å) [icosahedron]"}, "lowest_mixture_of_other_formulas": [{"formula": "YNi3", "space_group": "R-3m", "share_of_atoms": 0.69, "formation_energy_eV_per_atom": -0.349, "structure_is_from": "the Materials Project"}, {"formula": "Y15Ni32", "space_group": "F-43m", "share_of_atoms": 0.219, "formation_energy_eV_per_atom": -0.371, "structure_is_from": "the Materials Project"}, {"formula": "YCo11", "space_group": "I4_1/amd", "share_of_atoms": 0.091, "formation_energy_eV_per_atom": -0.06, "structure_is_from": "our own calculations"}], "energy_above_that_mixture_meV_per_atom": 31}, "notes_on_the_results": {"notes": ["The relaxed crystal is itself among the listed phases, one from OQMD.", "The magnetic order is undecided, since the lowest states are too close to rank with confidence."]}, "run_times": {"relaxation_and_ground_state": ["The learned potential PET-OMat, first guess at the structure, which DFT may not use (12 atoms): 9 s on 4 vCPUs (AMD EPYC).", "r²SCAN single point, 4 runs (12 atoms): from 10 s (256 k-points, light settings) to 25 s (256 k-points, spin-polarised, light settings) on 4 vCPUs, summing to 71 s.", "r²SCAN single point, 7 runs (spin-polarised): from 12 s (12 atoms, 512 k-points) to 55 s (48 atoms, 64 k-points, light settings) on 16 vCPUs, summing to 3.4 min.", "r²SCAN relaxation, 2 runs (spin-polarised): 21 s (12 atoms, 256 k-points, 6 steps) and 41 s (24 atoms, 128 k-points, 4 steps) on 16 vCPUs (AMD EPYC).", "r²SCAN single point with band energies (12 atoms, 512 k-points, bands at 150 k-points, spin-polarised): 16 s on 16 vCPUs (AMD EPYC).", "Together these used 80 vCPU-minutes."]}}